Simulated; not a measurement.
{"formula": "Cs2SrH2Cl2", "space_group": "I4/mmm", "property": "effective masses", "method": {"name": "r²SCAN+rVV10 without spin–orbit coupling or phonons, as the bare bands' conductivity masses, averaged over each edge's carriers at 300 K", "program": "The DFT code and BoltzTraP2 26.3.1", "known_error": "In our tests against HSE06 with spin–orbit coupling, r²SCAN's mean masses were 8% off for the electrons of 12 semiconductors and 13% off for the holes of nine, which were mostly too light."}, "notes": ["A carrier's mass is the harmonic mean over directions.", "The distance to the next band is the least at one k-point, among the states within 0.1 eV of the edge.", "Values are capped at 50 mₑ. A heavier mass is only rough, and the interpolation's noise can make it far too light.", "Coordinates of k are in the reciprocal axes of the conventional cell.", "The remaining notes are on the crystal's structure and ground state.", "The gap in r²SCAN+rVV10 is typically 20 to 30% too narrow, by our tests."], "values": {"electron_mass_mₑ": 1.3, "electron_masses_by_direction_mₑ": {"in the ab plane": 0.92, "along c": 23}, "electron_density_of_states_mass_mₑ": 2.3, "effective_density_of_conduction_states_at_300_K_per_cm3": 8.6e+19, "conduction_bottom_at": "zone-boundary point k = (0.5, 0.5, 0)", "distance_to_the_next_conduction_band_eV": 0.34, "hole_mass_mₑ": 2.4, "hole_masses_by_direction_mₑ": {"in the ab plane": 1.6, "along c": "over 50"}, "hole_density_of_states_mass_mₑ": 13, "effective_density_of_valence_states_at_300_K_per_cm3": 1.1e+21, "valence_top_at": "zone-boundary point k = (0.5, 0, 0.5)", "distance_to_the_next_valence_band_eV": 0.0}, "structure": {"cell": {"a": 4.898, "c": 17.503}, "sites": [["Cs", "4e", 0, 0, 0.3612], ["Sr", "2a", 0, 0, 0], ["H", "4c", 0, 0.5, 0], ["Cl", "4e", 0, 0, 0.1647]], "relaxed_in": "r²SCAN+rVV10", "starting_structure": "a calculated one from the Alexandria database"}, "ground_state": {"method": "r²SCAN+rVV10", "program": "dft", "energy_above_hull_meV_per_atom": 74, "magnetic_order": "none"}, "notes_on_the_results": {"notes": ["The valence band comes within 0.02 eV of its top at the zone-boundary point k = (0.5, 0.5, 0) too.", "Holes, whose edge lies at the zone-boundary point k = (0.5, 0, 0.5): 1.60 mₑ in the ab plane and 200 along c, with a harmonic mean of 2.39. Their band comes within 0.02 eV of that edge at the zone-boundary point k = (0.5, 0.5, 0), where the gap counts as direct. Their density-of-states mass, with all bands and valleys, is 12.7 mₑ. At the edge's own wavevector, the next band lies 0.95 eV lower. Among the states within 0.1 eV of the edge, that vertical distance falls to zero."]}, "run_times": {"this_property": ["r²SCAN+rVV10 single point with band energies, 2 runs (7 atoms, 75 k-points): 13 s (bands at 30 k-points) and 21 s (bands at 42 k-points) on 4 vCPUs (Intel Xeon).", "r²SCAN+rVV10 single point with band energies, 4 runs (7 atoms, 75 k-points): from 3 s (bands at 146 k-points) to 14 s (bands at 320 k-points) on 16 vCPUs, summing to 31 s.", "BoltzTraP2, band interpolation and Boltzmann transport (7 atoms, 4 bands, 434 irreducible k-points): 10 s on 4 vCPUs (AMD EPYC).", "Together these used 11 vCPU-minutes."]}}